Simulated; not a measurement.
{"formula": "Cu6GeMoS8", "space_group": "F-43m", "property": "effective masses", "method": {"name": "r²SCAN without spin–orbit coupling or phonons, as the bare bands' conductivity masses, averaged over each edge's carriers at 300 K", "program": "The DFT code and BoltzTraP2 26.3.1"}, "notes": ["The distance to the next band is the least at one k-point, among the states within 0.1 eV of the edge.", "The calculated cell is nearly 8 copies of a smaller one. That folds the bands, so the next band can be the same one, brought from another wavevector.", "The remaining notes are on the crystal's structure and ground state.", "r²SCAN puts Cu's and Ag's filled d levels too high, so such a compound's gap is typically 0.6 to 1.1 eV too narrow, and can close."], "caution": "Some of these results are doubtful; see the notes after them.", "structure": {"cell": {"a": 10.503}, "sites": [["Cu", "24f", 0.2492, 0, 0], ["Ge", "4c", 0.25, 0.25, 0.25], ["Mo", "4d", 0.75, 0.75, 0.75], ["S", "16e", 0.1264, 0.1264, 0.1264], ["S", "16e", 0.6263, 0.6263, 0.6263]], "relaxed_in": "r²SCAN", "starting_structure": "a calculated one, made by putting other elements into a structure from the Materials Project or the Crystallography Open Database and relaxing it with the learned potential PET-OMat"}, "values": {"electron_mass_mₑ": 0.95, "electron_density_of_states_mass_mₑ": 2.7, "effective_density_of_conduction_states_at_300_K_per_cm3": 1.1e+20, "distance_to_the_next_conduction_band_eV": 0.49, "hole_mass_mₑ": 1.9, "hole_density_of_states_mass_mₑ": 4.2, "effective_density_of_valence_states_at_300_K_per_cm3": 2.1e+20, "distance_to_the_next_valence_band_eV": 0.0}, "ground_state": {"method": "r²SCAN", "program": "dft", "energy_above_hull_meV_per_atom": 47, "magnetic_order": "none"}, "notes_on_the_results": {"notes": ["The gap of these bands, 0.14 eV, is well under HSE06's with spin–orbit coupling, 0.63, so their edges may be other states than the real ones, or have other shapes.", "The remaining notes are on the crystal's structure and ground state.", "The crystal lies 47 meV per atom above another structure of this formula, one built by analogy with a form of Cu₆GeWS₈, in space group P6_3mc."], "on_the_method": {"known_error": "These bands' gap is far from HSE06's, which our tests don't cover, and a light band's mass can then be off by a factor of two or more."}}, "run_times": {"this_property": ["r²SCAN single point with band energies, 3 runs (16 atoms, 5×5×5 k-mesh): from 13 s (bands at 2 k-points) to 20 s (bands at 16 k-points) on 4 vCPUs (AMD EPYC), summing to 47 s.", "r²SCAN single point with band energies, 4 runs (16 atoms, 5×5×5 k-mesh): from 20 s (bands at 80 k-points) to 39 s (bands at 320 k-points) on 16 vCPUs, summing to 2.1 min.", "BoltzTraP2, band interpolation and Boltzmann transport (16 atoms, 8 bands, 301 irreducible k-points): 10 s on 4 vCPUs (AMD EPYC).", "Together these used 37 vCPU-minutes."]}}